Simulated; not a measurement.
{"property": "capture of carriers at a defect's level", "host": "β-Si₃N₄", "formula": "Si3N4", "space_group": "P6_3/m", "defect": "Pd on a site of Si", "symbol": "Pd_Si", "level": "(+1/0)", "series": ["Capture at the levels of Pd_Si in β-Si₃N₄", "Capture at the (+1/0) level of Pd_Si in β-Si₃N₄, alone and with a neighbouring defect", "Capture at the (+1/0) level of defects on a site of Si in β-Si₃N₄", "Capture at the (+1/0) level of Pd on a cation's site, in several hosts"], "method": "Every value is calculated by DFT, and not measured, in our plane-wave PAW DFT code. Each is under its method's name: the screened hybrid HSE06; DD-r²SCAN, which is r²SCAN with a share of 1/ε∞ = 0.248 of unscreened exact exchange; the middle-range hybrid HISS; or plain r²SCAN, whose gap is too narrow. The cell has 168 sites, on r²SCAN's lattice, with one mean-value k-point and smooth cutoffs centred on 480 eV (HSE06 and HISS) and 510 eV (DD-r²SCAN and r²SCAN). Each charge's start came from a search of many sites, shapes and spins in r²SCAN and HSE06. HSE06 relaxed those starts. To find two states that a downhill path joins, one charge's structure is then given the other charge and relaxed. Each method relaxed both states at those spins, and followed each along the line through the minima, with closed shells kept unpolarised. Lower electronic states were searched for at both minima's structures, and not at the other points. The points take a looser SCF tolerance than the default, which moved a test's energy by under 0.2 meV. Where the carrier leaves its orbital on the defect, the difference of the two curves is extended as a straight line. Levels have Kumagai and Oba's correction (Phys. Rev. B 89, 195205), and count from that method's own band edges. The ions beyond the cell are added, as a second vibration that a point charge displaces, to the relaxation energies, Huang–Rhys factors, light, barriers and cross-sections. Cross-sections follow Alkauskas, Yan and Van de Walle (Phys. Rev. B 90, 075202), on each method's anharmonic curves. All take HSE06's electron–phonon coupling with the bands within 26 meV of the edge, uncorrected for the cell's charge, and a point charge's Sommerfeld factor at HSE06's harmonic mean mass. That analysis is by our own code. There is no spin–orbit coupling, dispersion term, vibrational entropy or narrowing of the gap by vibrations.", "lab_check": {"result": "This kind missed most of the marks that were set before it was compared with measurements. Only its levels passed. The figures are HSE06's, mostly for Si, Ge and GaN, and no gate oxide or silicon nitride was checked.", "levels": "Passed in HSE06 and DD-r²SCAN, and missed in the other two. 55 of 57 were found, and missed by 0.13 eV on average (10% of the gap), and by up to 0.67. DD-r²SCAN's missed by 0.13, HISS's by 0.18 and r²SCAN's by 0.28. Differences within a host missed by 0.14 eV, which is 90% of their mean size, though those over 0.2 eV had the right sign in 93% of pairs. The only three in oxides (Ga₂O₃ and ZnO) were all about 0.4 eV too shallow (34 to 71% of their depth). HSE06's gaps of GaN and AlN are 8% too narrow, and the other hybrids' 5 to 16% too wide. Oxides' gaps may be further off.", "relaxation_energies": "Missed. 20 were too large by 0.17 eV on average (53% of the measured mean), as an offset and not a factor, and the other hybrids' were larger still. In GaN about 0.07 eV of that comes from how the measured ones are defined. Changes within a host were good to 28%, and those over 0.1 eV had the right sign in 96% of pairs. Ten phonon energies were 37% too low, largely as they leave out the ions beyond the cell.", "light": "Missed. All 16 energies were too low, by 0.45 eV on average (17%; DD-r²SCAN's missed by 12% and HISS's by 11%) and by up to 1.3 in ZnO, though changes over 0.2 eV within a host all had the right sign. Ten widths in GaN were within 11% on average, but their order was unreliable.", "cross_sections": "Missed badly. 30 of 44 got a value. The 16 that release under three times their relaxation energy were off by a median factor of 10, and by up to 10⁵. The other 14 were off by a median factor of about 6,000, and by up to 10¹⁰ or more, nearly all too low, as were all 7 at attractive centres.", "barriers": "Missed. The cross-sections' own had a value for only 11, which missed by 0.02 eV on average, or as much as their size. Of the 16 classical barriers on the curves, 8 were under 0.1 eV, and the rest were 0.12 to 2.3 eV. So a high barrier or a small cross-section here doesn't show that the real capture is slow."}, "known_error": "A random sample, of 69 levels of 25 defects, was repeated in HSE06 in a cell about twice as large, at one k-point. In gaps over 2 eV the levels moved by 0.3% of the gap on average, the relaxation energies by 1.5% of their mean and the barriers by 5% of theirs. In narrower gaps those were 1.3%, 7% and 27%, the last mostly in a few cases. Cross-sections typically moved under twofold, but at worst by over 10⁵ (in Ge). By the later, fuller set of those repeats, about one in nine distances between the minima, and one in seven Huang–Rhys factors, moved by 10% or more. Searching 26 crossings in all coordinates changed their barriers by about 20% of their mean, and lowered 5 by over 0.1 eV. In a small cell, VASP's HSE06 repeated 172 sums of the two relaxation energies to 0.3% of their mean in the wider gaps, and to 0.5% in the narrower. In one more it ended in another electronic state, and was 55% higher. A barrier that rests on an extended curve is rough. Searching 47 defects again, with three times the random moves, found a state that was over 0.1 eV lower at 5 of their 154 stable charges (3%), all in oxides.", "definitions": "Q is the mass-weighted distance along the straight line from the higher charge's minimum (x = 0) to the lower's (x = 1). A charge's relaxation energy is its energy at the other's structure above its own minimum. Its phonon energy is from the cell's curvature along Q about that minimum, and its Huang–Rhys factor counts the phonons in its relaxation. A barrier on the curves is the least classical energy at which the two states meet, with the carrier at its band's edge. Tunnelling or a crossing off the line can make a real activation energy far lower, and a repulsive centre's field adds to it. Marcus's is (released − λ)²/4λ, for the mean relaxation energy λ, where the two are within twofold. A capture is inverted if it releases more than the final charge's relaxation energy. Light's energies are vertical ones, between the level and that band's edge. They're given where they lie in the gap and both charges keep the carrier on the defect, and don't show that it glows. A width is at half height, for a Gaussian. It takes one vibration along the line for all those in the cell, and so is narrower than they would give wherever soft and stiff ones both take part. A cross-section is for direct capture by many phonons alone, into one final structure, and is the coefficient over √(3kT/m), with the density-of-states mass. It leaves out capture through excited or hydrogen-like states, other vibrations, Auger capture and light, so a real one can be far larger. The carrier is taken to be in its band, though many oxides trap holes by themselves. A host's atom between the sites, with an empty site beside it, has sometimes just swung aside by about 1 Å, with its bonds whole. A small v is a vacancy.", "notes_with_values_in_HSE06_unless_they_name_another_method": ["Some of these results are doubtful; see the notes after them."], "band_gap_eV": {"HSE06": 5.77, "DD-r²SCAN": 6.95, "HISS": 6.62, "r²SCAN": 4.99}, "level_above_valence_band_eV": {"HSE06": 0.37, "DD-r²SCAN": 0.73, "HISS": 0.52, "r²SCAN": 0.07}, "distance_between_the_minima_u½Å": {"HSE06": 1.78, "DD-r²SCAN": 1.58, "HISS": 1.48, "r²SCAN": 1.87}, "longest_move_of_an_atom_Å": {"HSE06": 0.18, "DD-r²SCAN": 0.16, "HISS": 0.15, "r²SCAN": 0.17}, "part_of_each_relaxation_energy_from_ions_beyond_the_cell_eV": 0.21, "states": [{"charge": 1, "net_spin_μB": 1, "structure_in_HSE06": "One Pd lies on a 4-fold site of Si, with 4 N at 1.83 to 1.98 Å.", "relaxation_is_a_rough_one_from_an_extended_curve_in": "r²SCAN", "relaxation_energy_eV": {"HSE06": 0.57, "DD-r²SCAN": 0.55, "HISS": 0.57, "r²SCAN": 0.46}, "phonon_energy_meV": {"HSE06": 33, "DD-r²SCAN": 36, "HISS": 39, "r²SCAN": 27}, "Huang_Rhys_factor": {"HSE06": 13.0, "DD-r²SCAN": 11.0, "HISS": 11.0, "r²SCAN": 11.0}}, {"charge": 0, "net_spin_μB": 2, "structure_in_HSE06": "One Pd lies on a 4-fold site of Si, with 4 N at 1.88 to 2.05 Å.", "relaxation_energy_eV": {"HSE06": 0.63, "DD-r²SCAN": 0.6, "HISS": 0.62, "r²SCAN": 0.55}, "phonon_energy_meV": {"HSE06": 36, "DD-r²SCAN": 38, "HISS": 42, "r²SCAN": 31}, "Huang_Rhys_factor": {"HSE06": 13.0, "DD-r²SCAN": 12.0, "HISS": 11.0, "r²SCAN": 13.0}}], "electron_capture": {"reaction": "Pd_Si(+1) + e⁻ → Pd_Si(0)", "centre": "attractive", "energy_released_eV": {"HSE06": 5.4, "DD-r²SCAN": 6.22, "HISS": 6.1, "r²SCAN": 4.91}, "barrier_rests_on_an_extended_curve_in": "HSE06, DD-r²SCAN, HISS and r²SCAN", "barrier_on_the_curves_eV": {"HSE06": "over 2.5", "DD-r²SCAN": "over 2.5", "HISS": "over 2.5", "r²SCAN": "over 2.5"}, "Marcus's_barrier_eV": {"HSE06": "over 2.5", "DD-r²SCAN": "over 2.5", "HISS": "over 2.5", "r²SCAN": "over 2.5"}, "emitted_light_eV": {"HSE06": 4.77, "DD-r²SCAN": 5.62, "HISS": 5.48, "r²SCAN": 4.37}, "its_width_at_0_K_eV": {"HSE06": 0.46, "DD-r²SCAN": 0.46, "HISS": 0.48, "r²SCAN": 0.43}, "absorbed_light_that_frees_the_carrier_eV": {"DD-r²SCAN": 6.77}, "doubts_on_the_cross_section": "In HSE06 the capture releases over three times its relaxation energy, where one vibration gives far too little, and other routes usually take over. An attractive centre often captures much faster through its hydrogen-like states.", "direct_multiphonon_cross_section_at_300_K_cm²": {"HSE06": "under 1e-24", "DD-r²SCAN": "under 1e-24", "HISS": "under 1e-24", "r²SCAN": "under 1e-24"}, "in_HSE06": {"coupling_eV_per_u½Å": 0.027, "coupling_taken_at": "Pd_Si(0)", "Sommerfeld_factor_at_300_K": 14.0}}, "hole_capture": {"reaction": "Pd_Si(0) + h⁺ → Pd_Si(+1)", "centre": "neutral", "energy_released_eV": {"HSE06": 0.37, "DD-r²SCAN": 0.73, "HISS": 0.52, "r²SCAN": 0.07}, "barrier_on_the_curves_eV": {"HSE06": 0.02, "DD-r²SCAN": 0.02, "HISS": 0.0, "r²SCAN": 0.09}, "Marcus's_barrier_eV": {"HSE06": 0.02, "DD-r²SCAN": 0.01, "HISS": 0.0, "r²SCAN": 0.09}, "emitted_light_eV": {"DD-r²SCAN": 0.18}, "absorbed_light_that_frees_the_carrier_eV": {"HSE06": 1.0, "DD-r²SCAN": 1.33, "HISS": 1.14, "r²SCAN": 0.62}, "direct_multiphonon_cross_section_at_300_K_cm²": {"HSE06": 5.9e-15, "DD-r²SCAN": 5.6e-15, "HISS": 7e-15, "r²SCAN": 4.9e-16}, "its_range_among_the_hybrids_in_decades": 0.1, "in_HSE06": {"coupling_eV_per_u½Å": 0.034, "coupling_taken_at": "Pd_Si(+1)", "Sommerfeld_factor_at_300_K": 1.0, "coefficient_at_300_K_cm³_per_s": 6.8e-08, "cross_section_cm²": {"150 K": 9.1e-15, "450 K": 4.4e-15}, "its_activation_energy_near_300_K_eV": -0.02}}, "agreement_between_methods": {"the_level_lies": {"in the gap's lower half": "HSE06, DD-r²SCAN, HISS and r²SCAN"}, "the_lower_barrier_on_the_curves_is": {"the hole's": "HSE06, DD-r²SCAN, HISS and r²SCAN"}, "the_electron's_capture_is": {"inverted": "HSE06, DD-r²SCAN, HISS and r²SCAN"}, "the_hole's_capture_is": {"not inverted": "HSE06, HISS and r²SCAN", "inverted": "DD-r²SCAN"}, "range_of_λ_among_the_hybrids_as_percent_of_its_mean": 4}, "atoms_in_HSE06": {"orbital_that_takes_the_carrier": "By Löwdin's projections at x = 0.5 and one k-point, which can make like atoms differ, it has 29% on Pd1 (mostly d), 26% on N1 (mostly p), 18% on N3 (mostly p) and 8% on N2 (mostly p), and 2% on the half of the atoms that is furthest from the defect.", "bonds_and_near_distances_that_change_most_Å_from_+1_to_0": ["N1–N3 3.34 → 3.20", "N3–Pd1 1.958 → 2.048", "N3–Si1 1.735 → 1.680", "N1–Pd1 1.834 → 1.879", "Si2–N2 1.736 → 1.693", "Si3–N1 1.747 → 1.713", "Si4–N4 1.754 → 1.723"], "columns": "atom | place at x = 0, in Å from the defect's middle | move to x = 1, in Å | moments at x = 0 and 1, in μB | Bader charges likewise", "nearest_atoms": ["Pd1 | 0.00 0.00 0.00 | -0.06 0.00 -0.11 | 0.35 0.83 | 1.15 1.07", "N1 | 1.29 -1.30 0.00 | 0.00 0.01 0.14 | 0.01 0.27 | -1.63 -1.77", "N2 | -0.49 1.03 -1.59 | -0.03 0.03 -0.09 | 0.15 0.16 | -1.82 -1.96", "N3 | -0.49 1.03 1.59 | 0.17 -0.01 0.06 | 0.15 0.27 | -1.82 -2.00", "N4 | -1.59 -1.18 0.00 | -0.05 0.01 -0.02 | 0.12 0.12 | -1.80 -1.90", "Si1 | -0.32 -0.04 2.95 | 0.04 0.00 0.00 | 0.01 0.03 | 3.19 3.19", "Si2 | -0.32 -0.04 -2.95 | -0.02 0.01 -0.02 | 0.01 0.02 | 3.19 3.19", "Si3 | 0.90 -3.00 0.00 | 0.01 0.05 0.02 | 0.00 0.03 | 3.20 3.20", "Si4 | -2.46 -1.58 -1.47 | -0.01 -0.01 -0.01 | 0.01 0.01 | 3.18 3.19"]}, "curves_in_HSE06": {"columns": "x | Q in u½Å | the cell's energy in eV above its own minimum, of Pd_Si(+1) | of Pd_Si(0). Brackets mark a point that the curve leaves out, as one charge's electrons are changing their state there or before it, and a dash one that wasn't obtained.", "points": ["-2.57 | -4.57 | 2.627 | –", "-1.84 | -3.28 | 1.379 | –", "-1.20 | -2.13 | 0.597 | (1.607)", "-0.60 | -1.07 | 0.149 | 0.916", "0.00 | 0.00 | 0.000 | 0.421", "0.25 | 0.45 | 0.025 | 0.250", "0.50 | 0.89 | 0.096 | 0.115", "0.75 | 1.34 | 0.211 | 0.030", "1.00 | 1.78 | 0.363 | 0.000", "1.55 | 2.76 | (0.776) | 0.145", "2.11 | 3.76 | (1.187) | 0.598", "2.70 | 4.81 | – | 1.390", "3.35 | 5.96 | – | 2.581"]}, "host_crystal": {"primitive_cell_Å": ["0.0000 0.0000 -2.9061", "3.8027 -6.5865 0.0000", "-7.6055 0.0000 0.0000"], "supercell_matrix": [[0, 2, 1], [0, 1, -1], [-4, -1, 0]], "nearest_image_Å": 13.2, "means_over_directions_in_r²SCAN": {"optical_permittivity": 4.02, "static_permittivity": 7.75, "mean_longitudinal_optical_phonon_meV": 130}, "masses_of_one_band_and_valley_in_HSE06": {"electron": {"density_of_states": 0.71, "harmonic_mean": 0.47}, "hole": {"density_of_states": 1.0, "harmonic_mean": 0.96}}}, "notes_on_the_results": {"notes_with_values_in_HSE06_unless_they_name_another_method": ["In the search for starts Pd_Si(0) had another spin within 0.1 eV, so its spin is undecided."]}, "run_times": ["HSE06 relaxation and search for lower electronic states in our DFT code, 3 runs (168 atoms): 33 to 42 s each on one H200.", "HSE06 in our DFT code: both charges' relaxations, the points of both curves, and the searches for lower electronic states (168 atoms): 208 s on one H200.", "HSE06 relaxation of the perfect supercell, and band edges in the primitive cell, in our DFT code (168 atoms): 27 s on one H200.", "HSE06 electron–phonon couplings with the band edges in our DFT code (168 atoms): 116 s on one H200.", "DD-r²SCAN in our DFT code: both charges' relaxations, the points of both curves, and the searches for lower electronic states (168 atoms): 263 s on one H100.", "DD-r²SCAN relaxation of the perfect supercell, and band edges in the primitive cell, in our DFT code (168 atoms): 17 s on one H200.", "HISS in our DFT code: both charges' relaxations, the points of both curves, and the searches for lower electronic states (168 atoms): 254 s on one H200.", "HISS relaxation of the perfect supercell, and band edges in the primitive cell, in our DFT code (168 atoms): 37 s on one H200.", "r²SCAN in our DFT code: both charges' relaxations, the points of both curves, and the searches for lower electronic states (168 atoms): 541 s on 32 vCPUs (AMD EPYC).", "r²SCAN relaxation of the perfect supercell, and band edges in the primitive cell, in our DFT code (168 atoms): 12 s on 32 vCPUs (AMD EPYC)."]}